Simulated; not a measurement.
{"formula": "Ni2Rh5Pt", "space_group": "I4/mmm", "property": "magnetic moments under pressure", "method": {"name": "r²SCAN, from cells of slightly less and more volume with the shape and atoms relaxed, at 0 K", "program": "dft", "known_error": "In our tests of r²SCAN on three strongly magnetic metals, the net moment's fall with pressure was within 12% of the measured one in two of them, but three times too small in YFe₂, and in 29 crystals whose d ln m/d ln V was 1 or more, another meta-GGA found no magnetic order in half, and typically differed by a factor of two in the rest."}, "notes": ["The values leave out spin–orbit coupling.", "The remaining notes are on the crystal's structure and ground state.", "r²SCAN can give a metal moments that are too large, or that the real one lacks, and can choose the wrong order."], "values": {"log_moment_slope_with_log_volume": 1.32, "hydrostatic_bulk_modulus_GPa": 252}, "structure": {"cell": {"a": 5.312, "c": 7.563}, "sites": [["Ni", "4c", 0, 0.5, 0], ["Rh", "2a", 0, 0, 0], ["Rh", "8f", 0.25, 0.25, 0.25], ["Pt", "2b", 0, 0, 0.5]], "relaxed_in": "r²SCAN", "starting_structure": "a calculated one from the Alexandria database"}, "ground_state": {"method": "r²SCAN", "program": "dft", "energy_above_hull_meV_per_atom": 34, "magnetic_order": "ferromagnetic"}, "notes_on_the_results": {"notes": ["With 2% less and more volume (steps of 0.02 in ln V), and the shape and atoms relaxed, in the same magnetic order, the pressure changes by +5.31 and −4.78 GPa, which is a bulk modulus of 252 GPa. Each 1% of volume changes a by 0.34% and c by 0.32%.", "The integral of the spin density's size, which is 0.71 μB per atom, changes by −2.56% when squeezed and by +2.71% when stretched, so d ln m/d ln V is 1.32. The net moment changes by −0.120 and +0.127 μB per formula unit."]}, "run_times": {"this_property": ["r²SCAN relaxation in a fixed cell, 5 runs (8 atoms, 800 k-points, spin-polarised, 1 step): 16 to 91 s each on 16 vCPUs (Intel Xeon), summing to 2.8 min."]}}